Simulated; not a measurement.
{"formula": "Sr2Ir4AlSi3", "space_group": "P-4m2", "property": "Bader charges", "method": {"name": "r²SCAN, with Bader's analysis of the density", "program": "our DFT code", "known_error": "In our tests on over 100 crystals, our DFT code's and VASP's mean charges of an element differed by 0.01 e in the median, and by about 0.3 e at most, in perchlorates, where our DFT code's match a calculation with all the electrons."}, "notes": ["Sites are numbered by element in the order of the structure's list, and are given only where an element's atoms differ by 0.05 e or more.", "A Bader charge is not an oxidation state: in a salt it's usually smaller, and in an alloy it also counts how the atoms share the space.", "Our own script averages the atoms' charges, and gives any maximum of the density on a bond between two like atoms of a non-metal or metalloid to those atoms.", "Electrons between the atoms, as in an electride, count as an atom's unless the density has a maximum there.", "The values leave out spin–orbit coupling."], "structure": {"cell": {"a": 4.166, "c": 10.254}, "sites": [["Sr", "2g", 0, 0.5, 0.2486], ["Ir", "1a", 0, 0, 0], ["Ir", "1b", 0.5, 0.5, 0], ["Ir", "2g", 0, 0.5, 0.6318], ["Al", "1c", 0.5, 0.5, 0.5], ["Si", "1d", 0, 0, 0.5], ["Si", "2g", 0, 0.5, 0.8791]], "relaxed_in": "r²SCAN", "starting_structure": "a calculated one from the Alexandria database"}, "values": {"mean_charges_e": {"Sr": 1.38, "Ir": -1.84, "Al": 1.98, "Si": 0.87}, "charges_of_unlike_sites_e": {"Ir1": -1.41, "Ir2": -1.42, "Ir3": -2.27, "Si1": 0.75, "Si2": 0.93}, "mean_basin_volumes_Å3": {"Sr": 16.2, "Ir": 25.5, "Al": 6.3, "Si": 12.4}}, "ground_state": {"method": "r²SCAN", "program": "our DFT code", "energy_above_hull_meV_per_atom": 41, "magnetic_order": "none"}, "run_times": {"this_property": ["Our DFT code, r²SCAN single point with Bader charges (10 atoms, 486 k-points): 51 s on 4 vCPUs (AMD EPYC)."]}}